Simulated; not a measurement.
{"formula": "ScSb3Te6", "space_group": "R-3m", "property": "point defect", "of": {"defect": "Mg on Sc's site"}, "method": {"name": "HSE06 supercell at one k-point, with the atoms relaxed from where r²SCAN+rVV10 left them after a search in PBEsol, and corrected for its size, with r²SCAN+rVV10's changes of energy in a larger supercell of 120 atoms", "program": "VASP 6.6.1, with our DFT code for the band gap and the permittivities, and pydefect 0.10.1 for the correction", "known_error": "Only two deep acceptors' levels were checked, which were 0.06 and 0.13 eV deeper than measured; those tests had no larger supercell and no relaxation in the hybrid."}, "notes": ["Charges from +1 to −1 were calculated, in a supercell of 60 atoms whose images lie 11.5 Å apart. There, at one mean-value k-point, away from Γ, VASP relaxed eleven defect structures with PBEsol, and then, with r²SCAN+rVV10, the best at each charge that the defect held. A relaxation stops, often at its first step in the second functional, once it is predicted to gain under 4 meV more in the first or 8 meV in the second, and that gain is counted. One that runs out of steps may have up to 50 meV left. The size correction (after Kumagai and Oba) uses a static permittivity of 17 to 76 by axis.", "Only the nearest neighbours are listed, so longer bonds may be left out.", "A shallow level's depth isn't the hybrid's own, since the model takes its mass and permittivity from the study in r²SCAN.", "The remaining notes are on the crystal's structure and ground state.", "Without spin–orbit coupling, a narrow gap in r²SCAN+rVV10 of a compound of Sb, Te, Hg or Tl can be too wide as well as too narrow."], "caution": "Some of these results are doubtful; see the notes after them.", "structure": {"cell": {"a": 8.486, "c": 31.159}, "sites": [["Sc", "6c", 0, 0, 0.3897], ["Sb", "18h", 0.166, 0.834, 0.9348], ["Te", "3a", 0, 0, 0], ["Te", "6c", 0, 0, 0.2133], ["Te", "9e", 0.5, 0, 0], ["Te", "18h", 0.1575, 0.8425, 0.5524]], "relaxed_in": "r²SCAN+rVV10", "starting_structure": "an ordered model of a disordered alloy, made by putting other elements into a structure from the Materials Project or the Crystallography Open Database and relaxing it with the learned potential PET-OMat"}, "values": {"host_band_gap_eV": 1.02, "stable_charges": [0, -1], "transition_levels": [{"charges": "0/-1", "above_valence_band_eV": 0.0, "below_conduction_band_eV": 1.02, "kind": "shallow acceptor"}]}, "ground_state": {"method": "r²SCAN+rVV10", "program": "our DFT code", "energy_above_hull_meV_per_atom": 8, "magnetic_order": "none"}, "notes_on_the_results": {"notes": ["VASP then relaxed the perfect cell and two of the defect's structures in HSE06, on the same lattice but without dispersion forces. The perfect cell's atoms moved by up to 0.07 Å, which gained 0.13 eV, and the defect's structures were given the same moves beforehand. The valence-band top is the perfect cell's highest level, moved by r²SCAN's step from its k-point to the true top. The gap of 1.02 eV is HSE06's by our DFT code on r²SCAN's structure, plus the 0.04 eV by which relaxing widened it at the cell's k-point. These values leave out spin–orbit coupling, which narrows the ground state's gap by 0.08 eV.", "With r²SCAN+rVV10, VASP also relaxed the states that are stable or nearly so in a larger supercell, of 120 atoms whose images lie 16.6 Å apart, and corrected them likewise. That changed their energies by +0.05 eV at −1. HSE06 wasn't run in that cell, and its energies at those charges are given the same changes.", "As the Fermi level rises through the gap, the defect's charge goes from 0 to −1. (0/−1) is shallow: no deeper state of its hole was found, and a hydrogen-like model with a calculated band mass of 0.49 free-electron masses binds it by under 0.01 eV. No positive state was found to be stable in the gap.", "Counting from the valence-band top, the study from r²SCAN+rVV10's energies, in HSE06's gap of 0.98 eV on r²SCAN's structure, has (0/−1) shallow, under 0.01 eV from the valence-band top by a hydrogen-like model.", "At a charge of −1, it has 6 Te at 2.93 to 3.13 Å, where Sc had 6 Te at 2.92 to 3.00 Å.", "In HSE06 some of the charge is in a band at a charge of 0, so that state is left out.", "The defect's own relaxation in HSE06 gained 0.01 eV at −1.", "These further numbers aren't settled. A state at a charge of 0 isn't counted, since some of the charge is in a band. If it is counted, then by HSE06's own states, at 0 and −1, (0/−1) lies 0.03 eV above the valence-band top. The energy of so spread a hole depends on the cell. At its one k-point, the perfect crystal's highest filled level lies 0.15 eV below the valence-band top, and the hole gains up to 0.07 eV by exchange with itself."]}, "run_times": {"this_property": ["Our DFT code, r²SCAN single point (20 atoms, 16 k-points): 10 s on 4 vCPUs (AMD EPYC).", "Our DFT code, r²SCAN single point (20 atoms, 108 k-points): 12 s on 16 vCPUs (AMD EPYC).", "Our DFT code, r²SCAN single point with band energies, 2 runs (20 atoms, 49 k-points): 12 s (bands at 19 k-points) and 15 s (bands at 39 k-points) on 16 vCPUs (AMD EPYC).", "Our DFT code, r²SCAN single point with band energies (20 atoms, 36 k-points, bands at 4 k-points): 14 s on 4 vCPUs (AMD EPYC).", "Our DFT code, HSE06 single point with band energies (20 atoms, 25 k-points, bands at 4 k-points): 2.4 min on 32 vCPUs (AMD EPYC).", "Our DFT code, r²SCAN DFPT Γ-point phonons, permittivity and Born charges with their ground state (20 atoms, 49 k-points, 196-point k-mesh for the density and further k-points of its own for the field's response): 9.3 min on 16 vCPUs (AMD EPYC).", "pydefect, finite-size charge corrections, 12 runs: 2 to 4 s each on 4 vCPUs, summing to 34 s.", "Its runs, timed or not, include those on the perfect crystal, and the semilocal search for the defect's structures."]}}